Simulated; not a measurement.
{"material": "HfO2 with Al on 6.25% of the cation sites and compensating vacancies on 1.56% of the O sites, as a (111) film at +2% biaxial strain", "wanted": "its permittivity, stiffness and piezoelectric constants", "series": ["Fluorite oxides with 2 Al on cation sites and 1 anion vacancy, in a cell of 32 formula units, as a (111) film at +2% strain: the host changes", "HfO2 with 2 Al on cation sites and 1 anion vacancy, in a cell of 32 formula units, as a (111) film: the strain changes", "HfO2 with 2 X on cation sites and 1 anion vacancy, in a cell of 32 formula units, as a (111) film at +2% strain: the element X changes", "HfO2 with 2n Al on cation sites and n anion vacancies, in a cell of 32 formula units, as a (111) film at +2% strain: the number n changes"], "method": "Plane-wave PAW DFT in our DFT code, at 0 K, in a neutral periodic cell of 32 formula units, Hf30Al2O63, with a smooth cutoff centred at 570 eV (510 in HSE06). Structures were searched with the learned potential PET-MAD, and relaxed on the forces of r²SCAN+rVV10. The cations are in one fixed quasi-random arrangement. Vacancies and guest anions are on the lowest sites that a search of each stress-free phase found. The search for the tetragonal phase leans against forms in which Hf and Zr lose their eighth bond, so such a form can lie lower. The film is a bulk cell with no surfaces, whose plane is held at this strain from the same composition's stress-free polar phase (positive is tensile). It can stretch and shear out of that plane. The other phases are clamped to that plane, each in the lowest of the orientations that fit it best. One that wasn't found may last in an orientation that fits less well. Values in r²SCAN, PBEsol and LDA are each relaxed again in that functional, on its own lattice. Gaps are between the last filled and the first empty level on four k-points that include Γ, after a search for lower electronic states, and HSE06's are on the r²SCAN+rVV10 structures. Optical permittivities and Born charges are by perturbation theory, on k-points that our DFT code refines. The ions' harmonic response, the stiffness and the Berry phases are by finite differences on the k-point (¼, ¼, ¼).", "definitions": "Permittivities are relative and at fixed strain, stiffnesses are at fixed field, and piezoelectric constants are the proper ones. All are those of one domain, with no part from moving walls, hopping defects or a change of phase. Axes 1, 2 and 3 are x, y and z, which lie along or near each cell's a, b and c. In the polar phase a is the long axis, and c points along the polarisation as counted from the fluorite structure. The tetragonal phase has a cell like the fluorite's, and its fourfold axis is that of its largest shift, which is usually a. d33f is along the normal of the film, with the plane across it clamped. A mean is a third of the trace. Stiffnesses are the slopes of the stress in the strained state, and C13 is that of σ3. The effective polar frequency is that at which one vibration with all the Born charges' strength would give the ions' part of the permittivity. The shifts are means along axis 3, for a field or a strain along it, and linearity is tested only there. Coordinations are Hoppe's effective ones.", "known_errors": ["Mean errors of r²SCAN+rVV10 against measurements at room temperature, with marks that were set beforehand: monoclinic and polar fluorites' static permittivity, 17% on 4 values (mark 25%); bulk yttria-stabilised zirconia's static permittivity, 21% on 4 values (mark 20%) and 44% on 1 change with doping, which misses; doped tetragonal and cubic films' static permittivity, 41% on 6 values (mark 25%), which misses; yttria-stabilised zirconia's optical permittivity, 9% on 1 value (mark 10%).", "For HfO2 and its alloys alone, the sizes were off by these amounts: static permittivity −31 to +145% (8 values).", "For ZrO2 and its alloys alone, the sizes were off by these amounts: static permittivity −11 to +27% (6 values); optical permittivity +9% (1 value).", "Laboratories differ by up to about half on these permittivities. Stiffnesses, piezoelectric constants, strained films and uncompensated vacancies weren't checked against measurements.", "Against denser k-meshes, in one or two doped cells, the semilocal permittivities, stiffnesses and e33 moved by 0.2% at most, and the shears' e by under 2%, but the one k-point splits tetragonal HfO2's two equal principal values by up to 6%.", "In 16 polar cells VASP, along our DFT code's patterns of shifts, differed on average by 2.9% in the ions' part of ε33, 3.7% in e33 and 0.6% in C33.", "In 3 doped hafnias, the standard deviation between two or three quasi-random arrangements was 0 to 2% in the monoclinic phase's mean static permittivity, 1 to 5% in the polar one's, 18 to 39% in the tetragonal one's and 7 to 43% in e33.", "In 5 doped zirconias, the standard deviation between two or three quasi-random arrangements was 0 to 1% in the monoclinic phase's mean static permittivity, 1 to 10% in the polar one's, 2 to 7% in the tetragonal one's and 3 to 32% in e33."], "doubts": ["Some of these results are doubtful; see the notes after them."], "phases": {"polar orthorhombic (Pca2₁)": {"mean_static_permittivity": {"r²SCAN+rVV10": 23.3}, "static_permittivity_normal_to_the_film": {"r²SCAN+rVV10": 24.2}, "static_permittivity_11_22_33": {"r²SCAN+rVV10": [19.6, 24.5, 25.8]}, "mean_optical_permittivity": {"r²SCAN+rVV10": 4.61}, "e33_C_per_m2": {"r²SCAN+rVV10": -1.35}, "e31_C_per_m2": {"r²SCAN+rVV10": -1.89}, "e32_C_per_m2": {"r²SCAN+rVV10": -1.11}, "e15_C_per_m2": {"r²SCAN+rVV10": -0.15}, "e24_C_per_m2": {"r²SCAN+rVV10": 0.73}, "d33f_pm_per_V": {"r²SCAN+rVV10": 1.45}, "C11_C22_C33_GPa": {"r²SCAN+rVV10": [299, 381, 381]}, "C23_C13_C12_GPa": {"r²SCAN+rVV10": [131, 79, 126]}, "C44_C55_C66_GPa": {"r²SCAN+rVV10": [75, 27, 96]}, "gap_eV": {"r²SCAN+rVV10": 4.22, "HSE06": 5.38}, "lattice_constants_A": {"r²SCAN+rVV10": [5.256, 5.051, 5.043]}, "no_value": {"r²SCAN": "It distorted past our own limits for counting it as that phase, or changed its variant. It ended 0.23 Å rms from the pure polar phase, with 3 atoms over 0.7 Å from its sites, and 23% of the way to the monoclinic phase.", "PBEsol": "It distorted past our own limits for counting it as that phase, or changed its variant. It ended 0.24 Å rms from the pure polar phase, with 4 atoms over 0.7 Å from its sites, and 22% of the way to the monoclinic phase.", "LDA": "It distorted past our own limits for counting it as that phase, or changed its variant. It ended 0.24 Å rms from the pure polar phase, with 4 atoms over 0.7 Å from its sites, and 21% of the way to the monoclinic phase."}, "what_explains_them_in_r²SCAN+rVV10": {"angles_deg": [91.6, 91.8, 91.3], "volume_per_cation_site_A3": 33.43, "density_g_per_cm3": 9.96, "by_element": {"Al": {"coordination": 5.1, "bond_A": 1.913, "bader_charge_e": 2.6, "mean_born_charge_e": 3.37, "shift_against_O_pm_per_MV_per_cm": 1.14, "shift_against_O_pm_per_percent_of_strain": -2.45}, "Hf": {"coordination": 6.5, "bond_A": 2.125, "bader_charge_e": 2.73, "mean_born_charge_e": 5.15, "shift_against_O_pm_per_MV_per_cm": 0.87, "shift_against_O_pm_per_percent_of_strain": -0.83}, "O": {"coordination": 3.3, "bond_A": 2.112, "bader_charge_e": -1.38, "mean_born_charge_e": -2.56}}, "mean_stress_in_the_plane_GPa": 3.5, "anions'_mean_polar_shift_A": 0.207, "vacancies'_and_guest_anions'_sites": [{"what": "anion vacancy", "bonded_sites": ["Al", "Hf", "Hf"], "nearest_dopant_A": 2.2}], "effective_polar_frequency_per_cm": 286, "ions'_part_of_the_permittivity_33": {"linear": 21.2, "between fields of ±1 MV/cm": 21.2}, "with_the_ions_clamped": {"e33_C_per_m2": 0.46, "C33_GPa": 450}, "ions'_part_of_e33_C_per_m2": {"linear": -1.81, "between strains of ±0.5%": -1.8}}}, "tetragonal (P4₂/nmc)": {"orientation": "It has its fourfold axis at about 55° to the film's normal.", "mean_static_permittivity": {"r²SCAN+rVV10": 38.4, "r²SCAN": 35.6, "PBEsol": 35.0, "LDA": 32.3}, "static_permittivity_normal_to_the_film": {"r²SCAN+rVV10": 32.1, "r²SCAN": 28.1, "PBEsol": 27.4, "LDA": 26.9}, "static_permittivity's_principal_values": {"r²SCAN+rVV10": [21.2, 36.9, 57.0], "r²SCAN": [21.5, 34.0, 51.4], "PBEsol": [22.1, 32.2, 50.8], "LDA": [22.0, 30.3, 44.7]}, "mean_optical_permittivity": {"r²SCAN+rVV10": 4.6, "r²SCAN": 4.57, "PBEsol": 4.98, "LDA": 5.01}, "gap_eV": {"r²SCAN+rVV10": 4.74, "r²SCAN": 4.78, "PBEsol": 4.21, "LDA": 4.17, "HSE06": 5.9}, "lattice_constants_A": {"r²SCAN+rVV10": [5.229, 5.064, 5.072], "r²SCAN": [5.251, 5.077, 5.084], "PBEsol": [5.225, 5.065, 5.07], "LDA": [5.17, 5.022, 5.03]}, "share_of_Hf_and_Zr_with_eight_bonds_of_those_that_vacancies_allow": {"r²SCAN+rVV10": 0.38, "r²SCAN": 0.38, "PBEsol": 0.34, "LDA": 0.38}, "what_explains_them_in_r²SCAN+rVV10": {"angles_deg": [91.1, 91.8, 91.5], "volume_per_cation_site_A3": 33.54, "density_g_per_cm3": 9.926, "by_element": {"Al": {"coordination": 4.4, "bond_A": 1.833, "bader_charge_e": 2.58, "mean_born_charge_e": 3.08, "shift_against_O_pm_per_MV_per_cm": 1.42}, "Hf": {"coordination": 6.3, "bond_A": 2.126, "bader_charge_e": 2.73, "mean_born_charge_e": 5.16, "shift_against_O_pm_per_MV_per_cm": 1.57}, "O": {"coordination": 3.1, "bond_A": 2.102, "bader_charge_e": -1.38, "mean_born_charge_e": -2.55}}, "mean_stress_in_the_plane_GPa": 4.3, "anions'_mean_tetragonal_shift_along_a_b_c_A": [0.32, 0.03, 0.02], "vacancies'_and_guest_anions'_sites": [{"what": "anion vacancy", "bonded_sites": ["Al", "Hf", "Hf", "Hf"], "nearest_dopant_A": 2.0}], "effective_polar_frequency_per_cm": 211, "ions'_part_of_the_permittivity_33": {"linear": 35.4, "between fields of ±1 MV/cm": 36.2}}}, "monoclinic (P2₁/c)": {"orientation": "It has its long axis (when stress-free) at about 55° to the film's normal, its twofold axis at about 55° to the film's normal and the normal within its obtuse angle.", "mean_static_permittivity": {"r²SCAN+rVV10": 18.8, "r²SCAN": 20.1, "PBEsol": 19.6, "LDA": 18.6}, "static_permittivity_normal_to_the_film": {"r²SCAN+rVV10": 18.4, "r²SCAN": 18.6, "PBEsol": 19.3, "LDA": 18.5}, "static_permittivity's_principal_values": {"r²SCAN+rVV10": [15.6, 18.9, 22.1], "r²SCAN": [15.9, 19.4, 25.1], "PBEsol": [16.1, 20.1, 22.5], "LDA": [15.6, 19.1, 21.0]}, "mean_optical_permittivity": {"r²SCAN+rVV10": 4.62, "r²SCAN": 4.58, "PBEsol": 5.0, "LDA": 5.03}, "gap_eV": {"r²SCAN+rVV10": 4.4, "r²SCAN": 4.49, "PBEsol": 3.91, "LDA": 3.86, "HSE06": 5.56}, "lattice_constants_A": {"r²SCAN+rVV10": [5.095, 5.257, 4.929], "r²SCAN": [5.119, 5.265, 4.944], "PBEsol": [5.093, 5.261, 4.924], "LDA": [5.039, 5.223, 4.88]}, "what_explains_them_in_r²SCAN+rVV10": {"angles_deg": [90.5, 95.1, 90.8], "volume_per_cation_site_A3": 32.87, "density_g_per_cm3": 10.131, "by_element": {"Al": {"coordination": 5.4, "bond_A": 1.946, "bader_charge_e": 2.59, "mean_born_charge_e": 3.37, "shift_against_O_pm_per_MV_per_cm": 0.58}, "Hf": {"coordination": 6.6, "bond_A": 2.117, "bader_charge_e": 2.72, "mean_born_charge_e": 5.11, "shift_against_O_pm_per_MV_per_cm": 0.53}, "O": {"coordination": 3.3, "bond_A": 2.104, "bader_charge_e": -1.38, "mean_born_charge_e": -2.54}}, "mean_stress_in_the_plane_GPa": -2.8, "vacancies'_and_guest_anions'_sites": [{"what": "anion vacancy", "bonded_sites": ["Al", "Hf", "Hf"], "nearest_dopant_A": 2.1}], "effective_polar_frequency_per_cm": 331, "ions'_part_of_the_permittivity_33": {"linear": 14.5, "between fields of ±1 MV/cm": 14.5}}}}, "changes": {"from": "HfO2 with Al on 6.25% of the cation sites and compensating vacancies on 1.56% of the O sites, as a (111) film at 0% biaxial strain", "the polar phase's static permittivity normal to the film": {"r²SCAN+rVV10": -0.3, "methods_agree_on_the_sign": "only one method"}, "the polar phase's e33, in C/m²": {"r²SCAN+rVV10": 0.2, "methods_agree_on_the_sign": "only one method"}, "the polar phase's d33 with its plane clamped, in pm/V": {"r²SCAN+rVV10": 5.2, "methods_agree_on_the_sign": "only one method"}, "the tetragonal phase's static permittivity normal to the film, with its fourfold axis at about 55° to the film's normal": {"r²SCAN+rVV10": 2.8, "r²SCAN": -1.9, "PBEsol": -4.0, "LDA": -3.1, "methods_agree_on_the_sign": "no", "note": "In at least one method the other case's tetragonal cell is far from its pure phase."}}, "r²SCAN+rVV10_structure_of_the_polar_phase": {"cell_A": [[10.511, -0.097, -0.183], [-0.144, 10.099, -0.183], [-0.144, -0.097, 10.084]], "fractional_positions": {"Al": "0.9982 0.9877 0.9927; 0.7787 0.5157 0.7349", "Hf": "0.9884 0.9858 0.4967; 0.0163 0.7626 0.7551; 0.0116 0.7554 0.2356; 0.9660 0.4905 0.9910; 0.9890 0.4912 0.5083; 0.0062 0.2317 0.7367; 0.0165 0.2548 0.2505; 0.7725 0.9919 0.7594; 0.7608 0.9878 0.2630; 0.7382 0.7580 0.9948; 0.7358 0.7562 0.5038; 0.7706 0.4935 0.2585; 0.7112 0.2838 0.9863; 0.7434 0.2684 0.5142; 0.4876 0.9912 0.0072; 0.4865 0.9864 0.5002; 0.5212 0.7568 0.7516; 0.5162 0.7488 0.2441; 0.4659 0.4909 0.0044; 0.4922 0.4910 0.5081; 0.5112 0.2404 0.7324; 0.5208 0.2592 0.2556; 0.2706 0.9901 0.7581; 0.2671 0.9972 0.2481; 0.2368 0.7588 0.0064; 0.2336 0.7602 0.4969; 0.2646 0.5091 0.7408; 0.2656 0.4887 0.2584; 0.2169 0.2549 0.0012; 0.2403 0.2608 0.5069", "O": "0.8709 0.8536 0.8746; 0.8880 0.8617 0.6246; 0.8603 0.8542 0.3725; 0.8925 0.9040 0.1176; 0.9341 0.5954 0.8158; 0.8191 0.5931 0.5727; 0.9374 0.5933 0.3317; 0.8262 0.6135 0.0966; 0.8035 0.4137 0.8810; 0.8897 0.3675 0.6387; 0.8703 0.3570 0.3803; 0.8724 0.3460 0.1204; 0.9249 0.0967 0.8625; 0.8434 0.1108 0.6037; 0.9287 0.0942 0.3300; 0.6194 0.8963 0.8778; 0.6398 0.8998 0.6250; 0.6146 0.8913 0.3744; 0.6430 0.8899 0.1253; 0.6875 0.6558 0.8150; 0.5690 0.6660 0.5712; 0.6818 0.6560 0.3250; 0.5674 0.6608 0.0650; 0.5578 0.3580 0.8913; 0.6441 0.4026 0.6420; 0.6225 0.3937 0.3853; 0.6260 0.4070 0.1304; 0.6823 0.1576 0.8221; 0.5842 0.1569 0.5663; 0.6895 0.1592 0.3323; 0.5931 0.1482 0.0895; 0.3675 0.8560 0.8794; 0.3875 0.8589 0.6279; 0.3616 0.8610 0.3762; 0.3923 0.8620 0.1293; 0.4337 0.5960 0.8232; 0.3221 0.5939 0.5643; 0.4369 0.5886 0.3268; 0.3171 0.5987 0.0893; 0.3115 0.3895 0.8906; 0.3890 0.3654 0.6348; 0.3715 0.3553 0.3830; 0.3799 0.3509 0.1313; 0.4337 0.0949 0.8374; 0.3391 0.1049 0.5906; 0.4370 0.0942 0.3276; 0.3205 0.0927 0.0729; 0.1147 0.9016 0.8858; 0.1386 0.8964 0.6271; 0.1105 0.8900 0.3753; 0.1442 0.8815 0.1322; 0.1814 0.6636 0.8264; 0.0761 0.6581 0.5800; 0.1794 0.6581 0.3196; 0.0650 0.6572 0.0636; 0.0612 0.3566 0.8877; 0.1360 0.3878 0.6341; 0.1203 0.3935 0.3835; 0.1282 0.3903 0.1305; 0.1793 0.1536 0.8185; 0.0824 0.1506 0.5670; 0.1850 0.1598 0.3268; 0.0611 0.1368 0.0842"}}, "notes_on_the_results": {"doubts": ["In every method the tetragonal cell has distorted with the cell's own period, and only 34 to 38% of the Hf and Zr that could have eight bonds keep them. That can halve its permittivity."]}, "run_times": ["one phase's search with PET-MAD, and its r²SCAN+rVV10 relaxations in our DFT code, 6 runs (95 atoms): 929 to 3,244 s each on 4 vCPUs (AMD EPYC).", "one phase's r²SCAN+rVV10 relaxations in our DFT code as a clamped film, with starts and steps from PET-MAD, 3 runs (95 atoms): 226 to 343 s each on 8 vCPUs (AMD EPYC).", "r²SCAN+rVV10 relaxations and responses to fields and strains, for 3 phases, in our DFT code (95 atoms): 3,954 s on 16 vCPUs (AMD EPYC).", "the phases relaxed again in r²SCAN, in our DFT code, with steps from PET-MAD (95 atoms): 226 s on 8 vCPUs (AMD EPYC).", "r²SCAN relaxations and responses to fields and strains, for 2 phases, in our DFT code (95 atoms): 1,766 s on 16 vCPUs (Intel Xeon).", "the phases relaxed again in PBEsol, in our DFT code, with steps from PET-MAD (95 atoms): 143 s on 8 vCPUs (AMD EPYC).", "PBEsol relaxations and responses to fields and strains, for 2 phases, in our DFT code (95 atoms): 784 s on 16 vCPUs (AMD EPYC).", "the phases relaxed again in LDA, in our DFT code, with steps from PET-MAD (95 atoms): 172 s on 8 vCPUs (AMD EPYC).", "LDA relaxations and responses to fields and strains, for 2 phases, in our DFT code (95 atoms): 2,375 s on 16 vCPUs (Intel Xeon).", "HSE06 single points in our DFT code, with a search for lower electronic states (95 atoms): 29 s on one H100."]}